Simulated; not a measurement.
{"formula": "InSnICl2", "space_group": "P1", "property": "spin–orbit splittings at the band edges", "method": {"name": "r²SCAN with spin–orbit coupling", "program": "dft", "known_error": "In our tests on 11 semiconductors with no atom heavier than tellurium, r²SCAN's split-off energies were typically 5% under the measured ones (in Carrier and Wei, arXiv:cond-mat/0403409), while its gaps are usually too narrow, and its spin splittings have had only one test against measurement (Sakano et al., arXiv:1205.3005)."}, "notes": ["The bands, and so the gap, were made self-consistent with spin–orbit coupling, with no atom moved.", "Coordinates of k are in the reciprocal axes of the conventional cell.", "The remaining notes are on the crystal's structure and ground state.", "The gap of a halide in r²SCAN+rVV10 is typically 25 to 35% too narrow, by our tests.", "With spin–orbit coupling a gap in r²SCAN+rVV10 is usually too narrow, so it needn't be nearer the real one than the gap without."], "caution": "The crystal's structure or ground state is in some doubt; see the notes after the results.", "structure": {"cell": {"a": 5.546, "b": 5.531, "c": 6.247, "alpha": 69, "beta": 106.78, "gamma": 85.41}, "sites": [["In", "1a", 0, 0, 0], ["Sn", "1a", 0.5484, 0.2451, 0.4027], ["I", "1a", 0.3137, 0.4915, 0.869], ["Cl", "1a", 0.5463, 0.7987, 0.3291], ["Cl", "1a", 1.006, 0.2336, 0.3576]], "relaxed_in": "r²SCAN+rVV10", "starting_structure": "a calculated one, made by putting other elements into a structure from the Materials Project or the Crystallography Open Database and relaxing it with the learned potential PET-OMat"}, "values": {"r²SCAN_gap_without_the_coupling_eV": 2.25, "r²SCAN_gap_with_the_coupling_eV": 2.12, "valence_top_at": "near k = (0.48, 0.37, 0.25)", "conduction_bottom_at": "near k = (0.48, 0.48, 0.03)", "valence_spin_splitting_meV": 170, "conduction_spin_splitting_meV": 43, "conduction_spin_splitting_coefficient_α_eV_Å": 0.56}, "ground_state": {"method": "r²SCAN+rVV10", "program": "dft", "energy_above_hull_meV_per_atom": 81, "magnetic_order": "none"}, "notes_on_the_results": {"notes": ["Without the coupling, neither edge is a threefold level that lies clear of the other bands, so no split-off energy is given.", "Spins at the valence edge: the band's two branches lie 175 meV apart, with their spins roughly along [3 −1 1]. The edge is a valley away from the k-points at which time reversal makes them meet, so it has no linear coefficient. Of such points the band comes nearest to the edge at the zone-boundary point k = (−0.5, 0.5, 0.5), 210 meV lower, near which its branches part by 2αk, with α of 0.50 eV Å roughly along [3 2 1], 0.27 roughly along [0 1 −3], and 0.08 at right angles to both.", "Spins at the conduction edge: the band's two branches lie 43 meV apart. The edge lies 0.049 Å⁻¹ from the zone-boundary point k = (0.5, 0.5, 0), where time reversal makes them meet, and 9.6 meV lower than the band there. Near that point they part by 2αk, with a linear coefficient α of 0.56 eV Å roughly along [3 2 −1], 0.29 roughly along [2 −3 2], and 0.11 at right angles to both. The edge's offset is partly in a direction with less splitting, and parts the levels only as 0.039 Å⁻¹ would at the largest α. The spins mix Rashba's pattern with Dresselhaus's. Their component along any one axis makes up at most 81% of their squared length, with each direction of k weighted by its splitting squared. But the spin–orbit field that splits the branches keeps less to one axis than the spins do, since they follow it more fully along some axes than along others. The field's share, which is the largest α² over the sum of α² along α's three principal axes, is 77%, and counts as the overall share. Rashba's pattern makes up 51% of the spins' squared length, with the same weights.", "The remaining notes are on the crystal's structure and ground state.", "The crystal's relaxation moved far from the starting structure."]}, "run_times": {"this_property": ["r²SCAN single point, 2 runs (5 atoms): 13 s (4×4×4 k-mesh) and 45 s (294 k-points) on 4 vCPUs (Intel Xeon).", "r²SCAN single point with band energies, 3 runs (5 atoms, 4×4×4 k-mesh): from 13 s (bands at 15 k-points) to 26 s (bands at 203 k-points) on 4 vCPUs (Intel Xeon), summing to 58 s.", "r²SCAN+SOC single point with band energies (5 atoms, 4×4×4 k-mesh, with a search for the band edges over many further k-points): 19 s on 16 vCPUs (Intel Xeon).", "Together these used 13 vCPU-minutes."]}}